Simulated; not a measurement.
{"formula": "Y2Ti2O7", "space_group": "Fd-3m", "property": "relaxed structure and ground state", "method": {"name": "HSEsol", "program": "dft", "in_general": "The crystal is relaxed with density functional theory in a plane-wave PAW code, using HSEsol, a hybrid of PBEsol with a quarter of exact exchange at short range, with spin. DFT starts from a learned potential's guess (PET-MAD or PET-OMat) where that lies near the starting structure, and from the starting structure too where the guess goes far. A few collinear magnetic orders are tried wherever a moment survives, and the relaxation keeps the starting symmetry unless such an order lowers it. All this is at 0 K, for perfectly ordered crystals, without zero-point energy, spin–orbit coupling, a Hubbard U or long-range dispersion forces. Here r²SCAN relaxes each crystal first and searches its magnetic orders. HSEsol then relaxes it again on a coarser k-mesh, and its energy is corrected to the usual mesh by the change that r²SCAN shows between the two. In HSE06, where we tested it, that leaves an error of about 2 meV per atom in an insulator, and up to 20 in a metal. Where both functionals give a crystal no moments and a gap of over 0.15 eV, and r²SCAN shows that the coarser mesh displaces its structure, that is corrected in the same way.", "caveats": ["HSEsol keeps HSE06's screening length, which HSE06's authors chose partly by its agreement with 13 solids' measured band gaps, and this crystal may have been among them."]}, "structure": {"origin_choice": 2, "cell": {"a": 9.993}, "sites": [["Y", "16c", 0, 0, 0], ["Ti", "16d", 0.5, 0.5, 0.5], ["O", "8a", 0.125, 0.125, 0.125], ["O", "48f", 0.4203, 0.125, 0.125]], "relaxed_in": "HSEsol", "starting_structure": "a measured one from the Crystallography Open Database", "before_relaxation": {"space_group": "Fd-3m", "origin_choice": 2, "cell": {"a": 10.099}, "sites": [["Y", "16c", 0, 0, 0], ["Ti", "16d", 0.5, 0.5, 0.5], ["O", "8a", 0.125, 0.125, 0.125], ["O", "48f", 0.4247, 0.125, 0.125]]}}, "values": {"volume_Å3_per_atom": 11.34, "density_g_per_cm3": 5.13, "formation_energy_eV_per_atom": -3.607, "band_gap_eV": 4.57, "least_direct_gap_eV": 4.57, "magnetic_order": "none"}, "measured": ["Measured at 293 K: a = 10.099 Å (Chtoun et al., European Journal of Solid State and Inorganic Chemistry 34, 553, 1997; COD 4030878). The relaxed volume is 3.1% smaller. In the measured cell, the relaxed fractional coordinates put every atom within 0.05 Å of its measured place."], "notes_on_the_results": {"notes": ["Relaxed Y₂Ti₂O₇: space group Fd-3m, 22 atoms in the primitive cell, 11.34 Å³ per atom, 5.13 g/cm³", "Neighbours: Y has 8 O (2 at 2.16 and 6 at 2.45 Å, the nearest two 180° apart). Ti has 6 O at 1.94 Å [TiO₆ octahedron, angles 83 to 97°]. O1 has 4 Y at 2.16 Å. O2 has 2 Ti at 1.94 Å (131° apart) and 2 Y at 2.45 Å. The shortest Y–Y distance is 3.53 Å, Y–Ti 3.53 Å and Ti–Ti 3.53 Å.", "Formation energy: −3.607 eV per atom, from hcp Y (space group P6_3/mmc, ferromagnetic in the lowest state that our search found in HSEsol, unlike the real metal), ω-Ti (space group P6/mmm, ferrimagnetic in the lowest state that our search found in HSEsol, unlike the real metal; HSEsol puts this form 27 meV per atom lower than hcp Ti) and O₂ molecules.", "Magnetism: no moments.", "r²SCAN had relaxed the crystal to 11.69 Å³ per atom.", "Band gap (HSEsol): 4.57 eV, direct, at Γ. The valence bands are as high at X, to within 0.01 eV. On this structure r²SCAN's gap is 3.39 eV, and direct."]}, "run_times": {"this_calculation": ["r²SCAN single point, 4 runs (22 atoms): from 7 s (16 k-points) to 34 s (4×4×4 k-mesh, spin-polarised) on 4 vCPUs (Intel Xeon), summing to 72 s.", "r²SCAN relaxation (22 atoms, 4×4×4 k-mesh, 4 steps): 37 s on 4 vCPUs (Intel Xeon).", "HSEsol relaxation (22 atoms, 16 k-points, 4 steps): 1.9 min on 16 vCPUs (Intel Xeon).", "r²SCAN single point with band energies, 2 runs (22 atoms, 4×4×4 k-mesh): 9 s (bands at 5 k-points) and 10 s (bands at 20 k-points) on 4 vCPUs (AMD EPYC).", "HSEsol single point with band energies (22 atoms, 3×3×3 k-mesh, bands at 3 k-points): 32 s on 16 vCPUs (AMD EPYC).", "Together these used 47 vCPU-minutes."]}}